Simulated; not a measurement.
{"formula": "CaTe2O5", "space_group": "P2_1/c", "property": "point defect", "of": {"defect": "interstitial H"}, "method": {"name": "DD-RSH-CAM supercell at one k-point, with the atoms held where r²SCAN left them after a search in PBEsol, and corrected for its size", "program": "VASP 6.6.1, with our DFT code for the band gap and the permittivities, and pydefect 0.10.1 for the correction", "known_error": "Hydrogen's levels were 0.13 eV from measured ones on average in eight semiconductors, though in wide gaps it came out deep where a shallow state is also seen."}, "notes": ["Charges from +1 to −1 were calculated, in a supercell of 64 atoms whose images lie 11.1 Å apart. There, at one mean-value k-point, away from Γ, VASP relaxed ten defect structures with PBEsol, and then, with r²SCAN, the best at each charge that the defect held. A relaxation stops, often at its first step in the second functional, once it is predicted to gain under 4 meV more in the first or 8 meV in the second, and that gain is counted. One that runs out of steps may have up to 50 meV left. The size correction (after Kumagai and Oba) uses a static permittivity of 8.5 to 19.4 by axis.", "VASP then ran DD-RSH-CAM on three of the defect's structures and on the perfect cell, with the atoms held. Those are the states that were stable in r²SCAN or might become so, and the hybrid hasn't tested any other charge. The valence-band top is the perfect cell's highest level, moved by r²SCAN's step from its k-point to the true top, and the gap of 6.2 eV is DD-RSH-CAM's by our DFT code. These values leave out spin–orbit coupling, which hardly changes the ground state's gap. DD-RSH-CAM's share of exact exchange falls from 100% at short range to 28% at long range, which is the inverse of the crystal's electronic permittivity, and is half way between at 0.4 Å.", "Only its likeliest places were calculated, so a lower one may have been missed. Only the nearest neighbours are listed, so longer bonds may be left out.", "In our tests on nine oxides of Zn, Cd or main-group metals, DD-RSH-CAM's gap was always wider than the measured one, by 0.7 eV on average. So this gap may be too wide, and levels may lie nearer one edge or both than is given.", "The remaining notes are on the crystal's structure and ground state.", "The gap in r²SCAN is typically 20 to 30% too narrow, by our tests."], "caution": "Some of these results are doubtful; see the notes after them.", "structure": {"cell": {"a": 9.469, "b": 5.735, "c": 11.093, "beta": 114.76}, "sites": [["Ca", "4e", 0.0221, 0.2012, 0.1396], ["Te", "4e", 0.2612, 0.6809, 0.2215], ["Te", "4e", 0.3492, 0.143, 0.4901], ["O", "4e", 0.1171, 0.6428, 0.5866], ["O", "4e", 0.1391, 0.511, 0.2855], ["O", "4e", 0.2043, 0.522, 0.8453], ["O", "4e", 0.2253, 0.0883, 0.5977], ["O", "4e", 0.4779, 0.6066, 0.0909]], "relaxed_in": "r²SCAN", "starting_structure": "a measured one from the Crystallography Open Database"}, "values": {"host_band_gap_eV": 6.19, "stable_charges": [1, -1], "transition_levels": [{"charges": "+1/-1", "above_valence_band_eV": 4.5, "below_conduction_band_eV": 1.7}]}, "ground_state": {"method": "r²SCAN", "program": "our DFT code", "energy_above_hull_meV_per_atom": 0, "magnetic_order": "none"}, "notes_on_the_results": {"notes": ["As the Fermi level rises through the gap, the defect's charge goes from +1 to −1. (+1/−1) lies 4.50 eV above the valence-band top and 1.70 eV below the conduction-band bottom. It takes more than one electron at once (negative U), and there the charge 0 lies 0.33 eV higher.", "Counting from the valence-band top, the study from r²SCAN's energies, in HSE06's gap of 4.7 eV, has (+1/−1) at 3.29 eV. That puts (+1/−1) 1.42 eV below HSE06's conduction-band bottom.", "At a charge of +1, it has 1 O at 1.02 Å. At a charge of −1, it has 1 Te at 1.77 Å.", "At a charge of 0, DD-RSH-CAM leaves a force of 1.2 eV/Å, net of any in the perfect cell, on an atom of a localised state that misses being stable by 0.33 eV, so that state might gain up to some tenths of an eV by relaxing."]}, "run_times": {"this_property": ["Our DFT code, r²SCAN DFPT permittivity and Born charges with their ground state (32 atoms, 16 k-points, further k-points of its own for the field's response): 33 s on 16 vCPUs (AMD EPYC).", "Our DFT code, RPA@r²SCAN dielectric matrix at one q-point with its ground state (32 atoms, 2 k-points, 2,282 empty bands, 100 eV screening cutoff): 6.0 min on 16 vCPUs (Intel Xeon).", "Our DFT code, DD-RSH-CAM single point (32 atoms, 12 k-points): 1.8 min on 16 vCPUs (Intel Xeon 6975P-C).", "Our DFT code, DD-RSH-CAM's screened stand-in single point with band energies (32 atoms, 12 k-points, bands at 1 k-point): 2.0 min on 16 vCPUs (AMD EPYC).", "Our DFT code, r²SCAN single point (32 atoms, 16 k-points): 23 s on 4 vCPUs (Intel Xeon 6975P-C).", "Our DFT code, HSE06 single point with band energies (32 atoms, 12 k-points, bands at 1 k-point): 3.1 min on 16 vCPUs (AMD EPYC).", "Our DFT code, r²SCAN single point with band energies (32 atoms, 45 k-points, bands at 4 k-points): 37 s on 16 vCPUs (Intel Xeon).", "Our DFT code, r²SCAN DFPT Γ-point phonons, permittivity and Born charges with their ground state (32 atoms, 16 k-points, further k-points of its own for the field's response): 2.4 min on 16 vCPUs (Intel Xeon).", "pydefect, finite-size charge corrections, 12 runs: 2 to 3 s each on 4 vCPUs, summing to 31 s.", "Its runs, timed or not, include those on the perfect crystal, and the semilocal search for the defect's structures."]}}